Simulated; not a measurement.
{"formula": "K2SnBr4", "space_group": "P2_12_12", "property": "refractive index and optical absorption", "method": {"name": "r²SCAN+rVV10 by independent particles, moved to HSE06's gap, without excitons, local fields, phonons or spin–orbit coupling", "program": "dft", "known_error": "In our tests on 54 crystals with direct gaps over 1.2 eV, it missed the refractive index measured below the gap by 3% on average, while Abbe numbers were about a quarter too high, and absorption near the edge was often only half the measured."}, "notes": ["The onsets share the error of HSE06's gap. In our tests on 31 oxides and halides of Zn, Cd, Ga, In, Ge, Sn or Sb, HSE06's gap was nearly always narrower than the measured one, by 0.55 eV on average.", "If this is a halide perovskite, its gap with the coupling is far too narrow: in our tests by 0.5 eV with germanium, and in static cubic cells by 1.1 to 2.1 with tin and 1.5 with lead.", "Coordinates of k are in the reciprocal axes of the conventional cell.", "The remaining notes are on the crystal's structure and ground state.", "The gap of a halide in r²SCAN+rVV10 is typically 25 to 35% too narrow, by our tests."], "caution": "Some of these results are doubtful; see the notes after them.", "structure": {"cell": {"a": 8.145, "b": 13.077, "c": 4.55}, "sites": [["K", "4c", 0.0895, 0.3172, 0.0005], ["Sn", "2a", 0, 0, 0.5141], ["Br", "4c", 0.1322, 0.7913, 0.5027], ["Br", "4c", 0.2342, 0.0502, 0.9867]], "relaxed_in": "r²SCAN+rVV10", "starting_structure": "a guess, made by putting other elements into another crystal's structure, and relaxing or resizing it with learned potentials"}, "values": {"refractive_index_at_long_wavelengths": 1.92, "electronic_permittivity": 3.69, "refractive_index_at_589_nm": 2.0, "refractive_index_at_589_nm_by_polarisation": {"along a": 1.98, "along b": 2.01, "along c": 2.02}, "birefringence_at_long_wavelengths": 0.037, "birefringence_at_589_nm": 0.044, "abbe_number": 15, "onset_of_direct_absorption_at_1_per_μm_eV": 3.56, "onset_above_band_gap_eV": 0.53, "onset_of_direct_absorption_at_10_per_μm_eV": 4.21, "direct_absorption_at_589_nm_per_μm": 0, "efficiency_of_an_ideal_solar_cell_0.5_μm_thick_by_direct_absorption_percent": 0.9}, "ground_state": {"method": "r²SCAN+rVV10", "program": "dft", "energy_above_hull_meV_per_atom": 11, "magnetic_order": "none"}, "notes_on_the_results": {"notes": ["Every transition is moved up by 0.53 eV, which makes the least direct gap 3.56 eV, as in HSE06. The band gap in HSE06 is 3.03 eV, and without phonons nothing is absorbed between the two.", "The transition across r²SCAN+rVV10's least direct gap, at the zone-boundary point k = (0.5, 0.5, 0), is weak: its Kane energy 2|p|²/m is 0.99 eV, as a mean over polarisations (1.7 along a, 1.3 along b and 0.00 along c). Several states lie at each end, and the Kane energy is summed over those at one end. The first transition at that point whose mean Kane energy is 1 eV or more lies 1.28 eV higher.", "Some polarisation reaches 1 per μm at 3.56 eV, and at 4.14 eV all of them do, a spread of 0.58 eV. By axis, it is first reached at 3.56 eV along a, 3.56 eV along b and 4.14 eV along c.", "Up to 11 eV, the mean ε₂, smoothed by 0.1 eV, has peaks of 0.77 at 3.7 eV, 4.9 at 5.2 eV, 6.0 at 6.4 eV and 3.7 at 9.7 eV.", "Sunlight (AM1.5G) offers 1.7 mA/cm² above the band gap of 3.03 eV, of which a film 500 nm thick on a mirror, with no reflection at its front, absorbs 0.3 by direct transitions. With only the radiative loss of a perfect absorber with that gap, a film's efficiency would be 0.9%. With so indirect a gap a real film also absorbs with a phonon's help, as silicon does, and could be far more efficient.", "Spin–orbit coupling, which is left out, narrows the least direct gap by 0.09 eV, and may move the onsets by as much.", "The remaining notes are on the crystal's structure and ground state.", "The crystal's relaxation began in space group P2 with 14 atoms in the primitive cell, and ended within 0.03 Å of the higher symmetry of space group P2_12_12."]}, "run_times": {"this_property": ["HSE06 single point with band energies (14 atoms, 30 k-points, bands at 8 k-points): 14 s on 32 vCPUs (AMD EPYC).", "r²SCAN+rVV10 single point with independent-particle optics (14 atoms, 36 k-points, 18-point k-mesh for the optics, 143 bands, k·p interpolation between the k-points): 99 s on 4 vCPUs (Intel Xeon).", "r²SCAN+rVV10 single point with independent-particle optics (14 atoms, 36 k-points, 1 k-point for the optics, 34 empty bands): 2.1 min on 4 vCPUs (Intel Xeon).", "Together these used 22 vCPU-minutes."]}}